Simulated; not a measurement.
{"material": "amorphous Ga₀.₈Zn₀.₂O₁.₄ on GaN", "family": "amorphous insulators on GaN and silicon carbide", "design": {"channel": "GaN", "host": "Ga", "guest": "Zn", "share": 0.2, "nitrogen": 0}, "what": "one periodic stack of amorphous Ga₀.₈Zn₀.₂O₁.₄ and GaN(0001), with two interfaces", "formula": "Ga164Zn11H18N120O86", "method": "Quenched from the melt with the learned potential PET-MAD, and partly relaxed in r²SCAN with the channel's inner planes held. The barriers use this stack's line-up, HSE06 edges for the channel, and dielectric-dependent PBE0 edges for the vibrating glass. The channel is two mirrored halves, whose backs are capped with hydrogen and face each other across a gap.", "check_against_measurements": {"summary": "Barriers for holes were compared with 18 photoemission values from three groups, mostly of simple oxides on GaN. A change of insulator within one group's values was 0.63 eV off, against 1.03 eV for predicting no change, but among the metal oxides alone it was hardly better than predicting no change. Barriers for electrons failed the same check (1.6 eV off, no better than no change), and oxynitrides, the interface's own dipole and the other properties are unchecked.", "properties": {"barrier for holes": {"bar": "missed, with an error in a change of 0.63 eV, where 0.5 was allowed and predicting no change gives 1.03", "least_change_taken_as_resolved": "0.65 eV"}}, "failed": {"barrier for electrons": "an error in a change of 1.63 eV, against a bar of 0.50 and 1.60 for predicting no change"}}, "known_limit": "Against 12 measured cases on GaN and SiC, ten of this method's conduction edges were within about 0.8 eV, as often high as low. MgO's was about 3 eV too low, and that of an oxide of Al and Ti 1.5 eV too high. So a change in the barrier for electrons between insulators was no better than predicting none.", "caveats": ["By our own rule, a cell is partly crystallised if its cations' strongest Bragg peak is over half a perfect crystal's. Glassy ones have 0.15 to 0.4 of it, and some lie between.", "The hybrid's gaps of these glasses can miss those of real films by about 2 eV either way. Silica's is 9.9 eV against a measured 8.9 (Afanas'ev and Stesmans, 2000), and MgO's barriers on GaN are 2.3 eV for holes and 0.1 for electrons, against a measured 1.2 and 2.8 (Supardan and colleagues, 2019)."], "against_photoemission": "This very pair wasn't compared. In the check's Ga₂O₃ on GaN, the insulator's conduction edge over the channel's valence edge is 0.38 eV below one group's measured value, and the barrier for holes is within 0.1 eV of one group's measured value. This design may miss by another amount.", "quench_ps": 13.8, "partly_crystallised": false, "strongest_bragg_peak_of_the_cations": 0.168, "barriers_ev": {"electrons": -0.036, "holes": 1.522}, "r2scan_gap_at_one_k_point_ev": 2.206, "largest_force_left_ev_angstrom": 0.103, "structure_from_learned_potential": {"lattice_angstrom": [[9.567, 5.524, 0.0], [-9.567, 5.524, 0.0], [0.0, 0.0, 47.68]], "sites_fractional": [["Ga", 0.9996, 0.5034, 0.5874], ["Ga", 0.176, 0.8359, 0.5914], ["Ga", 0.0061, 0.0066, 0.5881], ["Ga", 0.1707, 0.3421, 0.5864], ["Ga", 0.3386, 0.6724, 0.5875], ["Ga", 0.3346, 0.1746, 0.5901], ["Ga", 0.5022, 0.5029, 0.5851], ["Ga", 0.6746, 0.834, 0.5882], ["Ga", 0.5104, 0.0073, 0.5898], ["Ga", 0.6671, 0.3344, 0.5876], ["Ga", 0.838, 0.668, 0.59], ["Ga", 0.8403, 0.1744, 0.5905], ["N", 0.1705, 0.6697, 0.5753], ["N", 0.34, 0.0069, 0.5774], ["N", 0.17, 0.1737, 0.5746], ["N", 0.3371, 0.5068, 0.5735], ["N", 0.5071, 0.838, 0.5753], ["N", 0.5006, 0.3345, 0.5741], ["N", 0.6739, 0.669, 0.5747], ["N", 0.8374, 0.0053, 0.5761], ["N", 0.6741, 0.1713, 0.5751], ["N", 0.8326, 0.503, 0.5747], ["N", 0.0059, 0.8359, 0.5765], ["N", 0.0023, 0.3376, 0.5743], ["Ga", 0.1672, 0.6674, 0.5343], ["Ga", 0.3342, 0.0009, 0.5354], ["Ga", 0.1675, 0.1674, 0.5339], ["Ga", 0.3334, 0.5009, 0.5331], ["Ga", 0.5012, 0.8343, 0.5343], ["Ga", 0.4997, 0.3324, 0.5337], ["Ga", 0.6686, 0.6675, 0.5338], ["Ga", 0.834, 0.0014, 0.5346], ["Ga", 0.6679, 0.1669, 0.5344], ["Ga", 0.8328, 0.5006, 0.534], ["Ga", 0.001, 0.8332, 0.535], ["Ga", 0.9994, 0.3332, 0.5339], ["N", 0.0, 0.5, 0.5206], ["N", 0.1667, 0.8333, 0.5206], ["N", 0.0, 0.0, 0.5206], ["N", 0.1667, 0.3333, 0.5206], ["N", 0.3333, 0.6667, 0.5206], ["N", 0.3333, 0.1667, 0.5206], ["N", 0.5, 0.5, 0.5206], ["N", 0.6667, 0.8333, 0.5206], ["N", 0.5, 0.0, 0.5206], ["N", 0.6667, 0.3333, 0.5206], ["N", 0.8333, 0.6667, 0.5206], ["N", 0.8333, 0.1667, 0.5206], ["Ga", 0.0, 0.5, 0.4795], ["Ga", 0.1667, 0.8333, 0.4795], ["Ga", 0.0, 0.0, 0.4795], ["Ga", 0.1667, 0.3333, 0.4795], ["Ga", 0.3333, 0.6667, 0.4795], ["Ga", 0.3333, 0.1667, 0.4795], ["Ga", 0.5, 0.5, 0.4795], ["Ga", 0.6667, 0.8333, 0.4795], ["Ga", 0.5, 0.0, 0.4795], ["Ga", 0.6667, 0.3333, 0.4795], ["Ga", 0.8333, 0.6667, 0.4795], ["Ga", 0.8333, 0.1667, 0.4795], ["N", 0.1667, 0.6667, 0.4661], ["N", 0.3333, 1.0, 0.4661], ["N", 0.1667, 0.1667, 0.4661], ["N", 0.3333, 0.5, 0.4661], ["N", 0.5, 0.8333, 0.4661], ["N", 0.5, 0.3333, 0.4661], ["N", 0.6667, 0.6667, 0.4661], ["N", 0.8333, 1.0, 0.4661], ["N", 0.6667, 0.1667, 0.4661], ["N", 0.8333, 0.5, 0.4661], ["N", 0.0, 0.8333, 0.4661], ["N", 1.0, 0.3333, 0.4661], ["Ga", 0.1667, 0.6667, 0.425], ["Ga", 0.3333, 1.0, 0.425], ["Ga", 0.1667, 0.1667, 0.425], ["Ga", 0.3333, 0.5, 0.425], ["Ga", 0.5, 0.8333, 0.425], ["Ga", 0.5, 0.3333, 0.425], ["Ga", 0.6667, 0.6667, 0.425], ["Ga", 0.8333, 1.0, 0.425], ["Ga", 0.6667, 0.1667, 0.425], ["Ga", 0.8333, 0.5, 0.425], ["Ga", 0.0, 0.8333, 0.425], ["Ga", 1.0, 0.3333, 0.425], ["N", 0.0, 0.5, 0.4116], ["N", 0.1667, 0.8333, 0.4116], ["N", 0.0, 0.0, 0.4116], ["N", 0.1667, 0.3333, 0.4116], ["N", 0.3333, 0.6667, 0.4116], ["N", 0.3333, 0.1667, 0.4116], ["N", 0.5, 0.5, 0.4116], ["N", 0.6667, 0.8333, 0.4116], ["N", 0.5, 0.0, 0.4116], ["N", 0.6667, 0.3333, 0.4116], ["N", 0.8333, 0.6667, 0.4116], ["N", 0.8333, 0.1667, 0.4116], ["Ga", 0.0, 0.5, 0.3706], ["Ga", 0.1667, 0.8333, 0.3706], ["Ga", 0.0, 0.0, 0.3706], ["Ga", 0.1667, 0.3333, 0.3706], ["Ga", 0.3333, 0.6667, 0.3706], ["Ga", 0.3333, 0.1667, 0.3706], ["Ga", 0.5, 0.5, 0.3706], ["Ga", 0.6667, 0.8333, 0.3706], ["Ga", 0.5, 0.0, 0.3706], ["Ga", 0.6667, 0.3333, 0.3706], ["Ga", 0.8333, 0.6667, 0.3706], ["Ga", 0.8333, 0.1667, 0.3706], ["N", 0.1667, 0.6667, 0.3571], ["N", 0.3333, 1.0, 0.3571], ["N", 0.1667, 0.1667, 0.3571], ["N", 0.3333, 0.5, 0.3571], ["N", 0.5, 0.8333, 0.3571], ["N", 0.5, 0.3333, 0.3571], ["N", 0.6667, 0.6667, 0.3571], ["N", 0.8333, 1.0, 0.3571], ["N", 0.6667, 0.1667, 0.3571], ["N", 0.8333, 0.5, 0.3571], ["N", 0.0, 0.8333, 0.3571], ["N", 1.0, 0.3333, 0.3571], ["H", 0.3333, 1.0, 0.3358], ["H", 0.1667, 0.1667, 0.3358], ["H", 0.3333, 0.5, 0.3358], ["H", 0.5, 0.8333, 0.3358], ["H", 0.6667, 0.6667, 0.3358], ["H", 0.6667, 0.1667, 0.3358], ["H", 0.8333, 0.5, 0.3358], ["H", 0.0, 0.8333, 0.3358], ["H", 1.0, 0.3333, 0.3358], ["Ga", 0.0009, 0.4923, 0.9994], ["Ga", 0.1671, 0.829, 0.0004], ["Ga", 0.9947, 0.9966, 0.0017], ["Ga", 0.1643, 0.3288, 0.0018], ["Ga", 0.3321, 0.6636, 0.0012], ["Ga", 0.3283, 0.1624, 0.9992], ["Ga", 0.4985, 0.5012, 0.999], ["Ga", 0.6654, 0.8312, 0.0002], ["Ga", 0.499, 0.9989, 0.0016], ["Ga", 0.6663, 0.3307, 0.9984], ["Ga", 0.8342, 0.6678, 0.9987], ["Ga", 0.8289, 0.1616, 0.9991], ["N", 0.1636, 0.6616, 0.0139], ["N", 0.3319, 0.9992, 0.0136], ["N", 0.1646, 0.161, 0.0142], ["N", 0.3322, 0.4957, 0.0141], ["N", 0.4995, 0.8325, 0.0141], ["N", 0.4979, 0.3311, 0.0113], ["N", 0.6675, 0.6656, 0.0134], ["N", 0.829, 0.9979, 0.014], ["N", 0.6659, 0.1672, 0.0136], ["N", 0.8337, 0.4993, 0.0117], ["N", 0.0, 0.8309, 0.0131], ["N", 0.9947, 0.325, 0.014], ["Ga", 0.1661, 0.6657, 0.0544], ["Ga", 0.3331, 0.0002, 0.0544], ["Ga", 0.1669, 0.1659, 0.0547], ["Ga", 0.3337, 0.4996, 0.0546], ["Ga", 0.5002, 0.8332, 0.0547], ["Ga", 0.4999, 0.3331, 0.0534], ["Ga", 0.667, 0.6666, 0.0541], ["Ga", 0.8324, 0.0001, 0.0546], ["Ga", 0.6673, 0.1675, 0.0543], ["Ga", 0.8336, 0.5001, 0.0534], ["Ga", 0.9999, 0.8325, 0.0542], ["Ga", 0.9989, 0.3321, 0.0545], ["N", 0.0, 0.5, 0.0679], ["N", 0.1667, 0.8333, 0.0679], ["N", 0.0, 0.0, 0.0679], ["N", 0.1667, 0.3333, 0.0679], ["N", 0.3333, 0.6667, 0.0679], ["N", 0.3333, 0.1667, 0.0679], ["N", 0.5, 0.5, 0.0679], ["N", 0.6667, 0.8333, 0.0679], ["N", 0.5, 0.0, 0.0679], ["N", 0.6667, 0.3333, 0.0679], ["N", 0.8333, 0.6667, 0.0679], ["N", 0.8333, 0.1667, 0.0679], ["Ga", 0.0, 0.5, 0.1089], ["Ga", 0.1667, 0.8333, 0.1089], ["Ga", 0.0, 0.0, 0.1089], ["Ga", 0.1667, 0.3333, 0.1089], ["Ga", 0.3333, 0.6667, 0.1089], ["Ga", 0.3333, 0.1667, 0.1089], ["Ga", 0.5, 0.5, 0.1089], ["Ga", 0.6667, 0.8333, 0.1089], ["Ga", 0.5, 0.0, 0.1089], ["Ga", 0.6667, 0.3333, 0.1089], ["Ga", 0.8333, 0.6667, 0.1089], ["Ga", 0.8333, 0.1667, 0.1089], ["N", 0.1667, 0.6667, 0.1224], ["N", 0.3333, 1.0, 0.1224], ["N", 0.1667, 0.1667, 0.1224], ["N", 0.3333, 0.5, 0.1224], ["N", 0.5, 0.8333, 0.1224], ["N", 0.5, 0.3333, 0.1224], ["N", 0.6667, 0.6667, 0.1224], ["N", 0.8333, 1.0, 0.1224], ["N", 0.6667, 0.1667, 0.1224], ["N", 0.8333, 0.5, 0.1224], ["N", 0.0, 0.8333, 0.1224], ["N", 1.0, 0.3333, 0.1224], ["Ga", 0.1667, 0.6667, 0.1634], ["Ga", 0.3333, 1.0, 0.1634], ["Ga", 0.1667, 0.1667, 0.1634], ["Ga", 0.3333, 0.5, 0.1634], ["Ga", 0.5, 0.8333, 0.1634], ["Ga", 0.5, 0.3333, 0.1634], ["Ga", 0.6667, 0.6667, 0.1634], ["Ga", 0.8333, 1.0, 0.1634], ["Ga", 0.6667, 0.1667, 0.1634], ["Ga", 0.8333, 0.5, 0.1634], ["Ga", 0.0, 0.8333, 0.1634], ["Ga", 1.0, 0.3333, 0.1634], ["N", 0.0, 0.5, 0.1768], ["N", 0.1667, 0.8333, 0.1768], ["N", 0.0, 0.0, 0.1768], ["N", 0.1667, 0.3333, 0.1768], ["N", 0.3333, 0.6667, 0.1768], ["N", 0.3333, 0.1667, 0.1768], ["N", 0.5, 0.5, 0.1768], ["N", 0.6667, 0.8333, 0.1768], ["N", 0.5, 0.0, 0.1768], ["N", 0.6667, 0.3333, 0.1768], ["N", 0.8333, 0.6667, 0.1768], ["N", 0.8333, 0.1667, 0.1768], ["Ga", 0.0, 0.5, 0.2179], ["Ga", 0.1667, 0.8333, 0.2179], ["Ga", 0.0, 0.0, 0.2179], ["Ga", 0.1667, 0.3333, 0.2179], ["Ga", 0.3333, 0.6667, 0.2179], ["Ga", 0.3333, 0.1667, 0.2179], ["Ga", 0.5, 0.5, 0.2179], ["Ga", 0.6667, 0.8333, 0.2179], ["Ga", 0.5, 0.0, 0.2179], ["Ga", 0.6667, 0.3333, 0.2179], ["Ga", 0.8333, 0.6667, 0.2179], ["Ga", 0.8333, 0.1667, 0.2179], ["N", 0.1667, 0.6667, 0.2313], ["N", 0.3333, 1.0, 0.2313], ["N", 0.1667, 0.1667, 0.2313], ["N", 0.3333, 0.5, 0.2313], ["N", 0.5, 0.8333, 0.2313], ["N", 0.5, 0.3333, 0.2313], ["N", 0.6667, 0.6667, 0.2313], ["N", 0.8333, 1.0, 0.2313], ["N", 0.6667, 0.1667, 0.2313], ["N", 0.8333, 0.5, 0.2313], ["N", 0.0, 0.8333, 0.2313], ["N", 1.0, 0.3333, 0.2313], ["H", 0.3333, 1.0, 0.2527], ["H", 0.1667, 0.1667, 0.2527], ["H", 0.3333, 0.5, 0.2527], ["H", 0.5, 0.8333, 0.2527], ["H", 0.6667, 0.6667, 0.2527], ["H", 0.6667, 0.1667, 0.2527], ["H", 0.8333, 0.5, 0.2527], ["H", 0.0, 0.8333, 0.2527], ["H", 1.0, 0.3333, 0.2527], ["O", 0.1336, 0.0149, 0.8095], ["Ga", 0.3489, 0.5177, 0.6417], ["O", 0.7215, 0.5228, 0.9044], ["O", 0.6736, 0.8102, 0.6275], ["Ga", 0.4876, 0.6714, 0.9436], ["O", 0.6912, 0.2147, 0.8488], ["Ga", 0.1346, 0.1316, 0.944], ["Ga", 0.0557, 0.5279, 0.7097], ["Ga", 0.5518, 0.9512, 0.6964], ["O", 0.2775, 0.2928, 0.7163], ["O", 0.632, 0.3995, 0.8268], ["O", 0.1487, 0.5759, 0.8248], ["O", 0.328, 0.2165, 0.6281], ["O", 0.8655, 0.8642, 0.6744], ["Ga", 0.545, 0.461, 0.7597], ["Zn", 0.8168, 0.4069, 0.8362], ["Ga", 0.5106, 0.0784, 0.7522], ["O", 0.7316, 0.5098, 0.7705], ["O", 0.6577, 0.8342, 0.9613], ["Ga", 0.1341, 0.6633, 0.8568], ["O", 0.5187, 0.6069, 0.7615], ["O", 0.2438, 0.6086, 0.7722], ["O", 0.6752, 0.341, 0.9588], ["O", 0.066, 0.5113, 0.6712], ["Ga", 0.9966, 0.8612, 0.7013], ["O", 0.1953, 0.524, 0.9182], ["Ga", 0.1014, 0.263, 0.7091], ["Ga", 0.6512, 0.6319, 0.8898], ["Ga", 0.8957, 0.528, 0.8998], ["O", 0.501, 0.0159, 0.9626], ["O", 0.8946, 0.3709, 0.9131], ["Ga", 0.0688, 0.5517, 0.7901], ["Ga", 0.4496, 0.4259, 0.6954], ["O", 0.5884, 0.6228, 0.8525], ["Ga", 0.9665, 0.0257, 0.8111], ["Ga", 0.6273, 0.807, 0.8385], ["O", 0.394, 0.9531, 0.6815], ["O", 0.9341, 0.0896, 0.7196], ["O", 0.5182, 0.5292, 0.9606], ["O", 0.7261, 0.1037, 0.6823], ["O", 0.1507, 0.2934, 0.9642], ["O", 0.8986, 0.5393, 0.7225], ["O", 0.0569, 0.2202, 0.6696], ["Ga", 0.1635, 0.1533, 0.6491], ["O", 0.3335, 0.4741, 0.6778], ["Ga", 0.3362, 0.9888, 0.9465], ["O", 0.3619, 0.4661, 0.8115], ["O", 0.1919, 0.8275, 0.9622], ["O", 0.364, 0.2376, 0.8332], ["Ga", 0.5239, 0.3673, 0.6436], ["Zn", 0.8042, 0.17, 0.7233], ["Ga", 0.5346, 0.1998, 0.8258], ["Ga", 0.3141, 0.5511, 0.8902], ["O", 0.4002, 0.1186, 0.7283], ["O", 0.7928, 0.1432, 0.9601], ["Ga", 0.2422, 0.2221, 0.7998], ["O", 0.5815, 0.4434, 0.7221], ["O", 0.022, 0.4722, 0.9619], ["Ga", 0.2372, 0.7574, 0.752], ["O", 0.618, 0.5378, 0.6691], ["Zn", 0.1676, 0.6544, 0.9434], ["O", 0.1436, 0.8385, 0.8604], ["Ga", 0.2229, 0.0172, 0.8416], ["O", 0.0258, 0.0168, 0.6265], ["O", 0.0515, 0.6858, 0.9124], ["O", 0.0185, 0.7325, 0.6771], ["O", 0.6628, 0.1069, 0.9119], ["O", 0.1356, 0.1681, 0.766], ["O", 0.1759, 0.8214, 0.6296], ["Ga", 0.0772, 0.368, 0.9377], ["O", 0.6029, 0.9211, 0.8638], ["O", 0.8633, 0.2029, 0.6293], ["O", 0.0722, 0.9545, 0.9202], ["O", 0.5547, 0.0056, 0.6272], ["O", 0.337, 0.658, 0.9635], ["Ga", 0.1439, 0.8662, 0.8992], ["O", 0.0999, 0.0535, 0.8678], ["O", 0.9443, 0.5406, 0.8623], ["O", 0.8451, 0.6682, 0.6304], ["O", 0.1781, 0.3822, 0.6251], ["Ga", 0.628, 0.9732, 0.9424], ["O", 0.8979, 0.1177, 0.875], ["O", 0.3937, 0.0156, 0.8335], ["Ga", 0.9188, 0.5553, 0.6559], ["O", 0.8934, 0.4021, 0.797], ["Zn", 0.177, 0.4169, 0.8294], ["O", 0.1163, 0.9856, 0.7296], ["Ga", 0.7564, 0.2608, 0.9373], ["O", 0.8325, 0.6796, 0.9591], ["Ga", 0.4081, 0.6186, 0.7867], ["Ga", 0.889, 0.6506, 0.7509], ["Ga", 0.9029, 0.8401, 0.9385], ["Ga", 0.9704, 0.9948, 0.7498], ["O", 0.8263, 0.8945, 0.838], ["Ga", 0.3512, 0.0904, 0.6899], ["Ga", 0.2727, 0.1677, 0.7433], ["O", 0.3672, 0.9133, 0.7702], ["Zn", 0.6993, 0.2001, 0.6486], ["Ga", 0.0988, 0.2191, 0.8773], ["O", 0.7076, 0.2735, 0.7373], ["O", 0.055, 0.6884, 0.77], ["Zn", 0.2204, 0.787, 0.6695], ["O", 0.6293, 0.3058, 0.6254], ["O", 0.3017, 0.6934, 0.8717], ["O", 0.966, 0.4813, 0.625], ["O", 0.4813, 0.5809, 0.9069], ["Ga", 0.4914, 0.441, 0.8327], ["O", 0.3317, 0.9568, 0.9084], ["O", 0.8744, 0.7866, 0.7331], ["Ga", 0.5306, 0.8413, 0.6412], ["O", 0.7756, 0.3943, 0.6737], ["Zn", 0.0301, 0.8566, 0.6427], ["O", 0.2322, 0.3953, 0.8671], ["O", 0.8623, 0.958, 0.7805], ["O", 0.5991, 0.9997, 0.733], ["O", 0.9722, 0.995, 0.9631], ["O", 0.5898, 0.1781, 0.7875], ["Ga", 0.0207, 0.3588, 0.6455], ["Ga", 0.7401, 0.3452, 0.774], ["O", 0.0858, 0.2193, 0.8212], ["O", 0.205, 0.7057, 0.7157], ["Zn", 0.4373, 0.8724, 0.8891], ["Zn", 0.6639, 0.5018, 0.9446], ["O", 0.8053, 0.8112, 0.901], ["O", 0.5057, 0.8222, 0.9212], ["O", 0.0176, 0.3576, 0.7231], ["O", 0.545, 0.8065, 0.6775], ["Zn", 0.8587, 0.0356, 0.677], ["O", 0.2953, 0.1283, 0.9594], ["Zn", 0.423, 0.899, 0.8082], ["Ga", 0.9019, 0.9488, 0.8737], ["Ga", 0.7197, 0.4063, 0.7093], ["O", 0.5, 0.7776, 0.8104], ["Ga", 0.7234, 0.7112, 0.6537], ["O", 0.461, 0.2724, 0.6776], ["O", 0.0959, 0.2268, 0.9159], ["O", 0.1726, 0.0283, 0.6752], ["Ga", 0.7225, 0.1083, 0.8745], ["O", 0.4868, 0.4956, 0.6235], ["O", 0.4038, 0.2879, 0.7733], ["O", 0.3674, 0.6825, 0.627]]}, "structure_after_r2scan": {"lattice_angstrom": [[9.567, 5.524, 0.0], [-9.567, 5.524, 0.0], [0.0, 0.0, 47.68]], "sites_fractional": [["Ga", 0.9974, 0.501, 0.5873], ["Ga", 0.1733, 0.8332, 0.5912], ["Ga", 0.0041, 0.0044, 0.5878], ["Ga", 0.1685, 0.34, 0.5862], ["Ga", 0.3365, 0.6701, 0.5874], ["Ga", 0.3328, 0.1726, 0.5899], ["Ga", 0.5005, 0.5008, 0.585], ["Ga", 0.6722, 0.8317, 0.5881], ["Ga", 0.5083, 0.0051, 0.5897], ["Ga", 0.665, 0.3322, 0.5875], ["Ga", 0.8357, 0.6656, 0.5897], ["Ga", 0.838, 0.172, 0.5903], ["N", 0.1685, 0.6673, 0.5753], ["N", 0.3378, 0.0045, 0.5773], ["N", 0.1684, 0.1719, 0.5745], ["N", 0.3354, 0.5048, 0.5735], ["N", 0.5051, 0.8359, 0.5752], ["N", 0.4989, 0.3327, 0.574], ["N", 0.672, 0.6672, 0.5746], ["N", 0.8353, 0.003, 0.576], ["N", 0.6722, 0.1694, 0.575], ["N", 0.8307, 0.5009, 0.5746], ["N", 0.0037, 0.8338, 0.5764], ["N", 0.0003, 0.3355, 0.5743], ["Ga", 0.167, 0.6673, 0.5343], ["Ga", 0.3341, 0.0009, 0.5353], ["Ga", 0.1674, 0.1674, 0.5339], ["Ga", 0.3332, 0.5008, 0.5331], ["Ga", 0.501, 0.8342, 0.5342], ["Ga", 0.4995, 0.3323, 0.5336], ["Ga", 0.6686, 0.6674, 0.5338], ["Ga", 0.8338, 0.0013, 0.5346], ["Ga", 0.6678, 0.1668, 0.5343], ["Ga", 0.8326, 0.5005, 0.5339], ["Ga", 0.0008, 0.833, 0.5349], ["Ga", 0.9993, 0.3331, 0.5338], ["N", 0.0, 0.5, 0.5206], ["N", 0.1667, 0.8333, 0.5206], ["N", 0.0, 0.0, 0.5206], ["N", 0.1667, 0.3333, 0.5206], ["N", 0.3333, 0.6667, 0.5206], ["N", 0.3333, 0.1667, 0.5206], ["N", 0.5, 0.5, 0.5206], ["N", 0.6667, 0.8333, 0.5206], ["N", 0.5, 0.0, 0.5206], ["N", 0.6667, 0.3333, 0.5206], ["N", 0.8333, 0.6667, 0.5206], ["N", 0.8333, 0.1667, 0.5206], ["Ga", 0.0, 0.5, 0.4795], ["Ga", 0.1667, 0.8333, 0.4795], ["Ga", 0.0, 0.0, 0.4795], ["Ga", 0.1667, 0.3333, 0.4795], ["Ga", 0.3333, 0.6667, 0.4795], ["Ga", 0.3333, 0.1667, 0.4795], ["Ga", 0.5, 0.5, 0.4795], ["Ga", 0.6667, 0.8333, 0.4795], ["Ga", 0.5, 0.0, 0.4795], ["Ga", 0.6667, 0.3333, 0.4795], ["Ga", 0.8333, 0.6667, 0.4795], ["Ga", 0.8333, 0.1667, 0.4795], ["N", 0.1667, 0.6667, 0.4661], ["N", 0.3333, 1.0, 0.4661], ["N", 0.1667, 0.1667, 0.4661], ["N", 0.3333, 0.5, 0.4661], ["N", 0.5, 0.8333, 0.4661], ["N", 0.5, 0.3333, 0.4661], ["N", 0.6667, 0.6667, 0.4661], ["N", 0.8333, 1.0, 0.4661], ["N", 0.6667, 0.1667, 0.4661], ["N", 0.8333, 0.5, 0.4661], ["N", 0.0, 0.8333, 0.4661], ["N", 1.0, 0.3333, 0.4661], ["Ga", 0.1667, 0.6667, 0.425], ["Ga", 0.3333, 1.0, 0.425], ["Ga", 0.1667, 0.1667, 0.425], ["Ga", 0.3333, 0.5, 0.425], ["Ga", 0.5, 0.8333, 0.425], ["Ga", 0.5, 0.3333, 0.425], ["Ga", 0.6667, 0.6667, 0.425], ["Ga", 0.8333, 1.0, 0.425], ["Ga", 0.6667, 0.1667, 0.425], ["Ga", 0.8333, 0.5, 0.425], ["Ga", 0.0, 0.8333, 0.425], ["Ga", 1.0, 0.3333, 0.425], ["N", 0.0, 0.5, 0.4116], ["N", 0.1667, 0.8333, 0.4116], ["N", 0.0, 0.0, 0.4116], ["N", 0.1667, 0.3333, 0.4116], ["N", 0.3333, 0.6667, 0.4116], ["N", 0.3333, 0.1667, 0.4116], ["N", 0.5, 0.5, 0.4116], ["N", 0.6667, 0.8333, 0.4116], ["N", 0.5, 0.0, 0.4116], ["N", 0.6667, 0.3333, 0.4116], ["N", 0.8333, 0.6667, 0.4116], ["N", 0.8333, 0.1667, 0.4116], ["Ga", 0.0, 0.5, 0.3706], ["Ga", 0.1667, 0.8333, 0.3706], ["Ga", 0.0, 0.0, 0.3706], ["Ga", 0.1667, 0.3333, 0.3706], ["Ga", 0.3333, 0.6667, 0.3706], ["Ga", 0.3333, 0.1667, 0.3706], ["Ga", 0.5, 0.5, 0.3706], ["Ga", 0.6667, 0.8333, 0.3706], ["Ga", 0.5, 0.0, 0.3706], ["Ga", 0.6667, 0.3333, 0.3706], ["Ga", 0.8333, 0.6667, 0.3706], ["Ga", 0.8333, 0.1667, 0.3706], ["N", 0.1667, 0.6667, 0.3571], ["N", 0.3333, 1.0, 0.3571], ["N", 0.1667, 0.1667, 0.3571], ["N", 0.3333, 0.5, 0.3571], ["N", 0.5, 0.8333, 0.3571], ["N", 0.5, 0.3333, 0.3571], ["N", 0.6667, 0.6667, 0.3571], ["N", 0.8333, 1.0, 0.3571], ["N", 0.6667, 0.1667, 0.3571], ["N", 0.8333, 0.5, 0.3571], ["N", 0.0, 0.8333, 0.3571], ["N", 1.0, 0.3333, 0.3571], ["H", 0.3333, 1.0, 0.3358], ["H", 0.1667, 0.1667, 0.3358], ["H", 0.3333, 0.5, 0.3358], ["H", 0.5, 0.8333, 0.3358], ["H", 0.6667, 0.6667, 0.3358], ["H", 0.6667, 0.1667, 0.3358], ["H", 0.8333, 0.5, 0.3358], ["H", 0.0, 0.8333, 0.3358], ["H", 1.0, 0.3333, 0.3358], ["Ga", 0.001, 0.4934, 0.9995], ["Ga", 0.1673, 0.8298, 0.0005], ["Ga", 0.9944, 0.9976, 0.0017], ["Ga", 0.164, 0.3296, 0.0018], ["Ga", 0.3325, 0.6646, 0.0012], ["Ga", 0.3278, 0.1632, 0.9992], ["Ga", 0.4987, 0.5023, 0.999], ["Ga", 0.6655, 0.8321, 0.0002], ["Ga", 0.499, 1.0, 0.0016], ["Ga", 0.6663, 0.3316, 0.9985], ["Ga", 0.8343, 0.6692, 0.9988], ["Ga", 0.8289, 0.1625, 0.9992], ["N", 0.1641, 0.6625, 0.0139], ["N", 0.3321, 0.0003, 0.0136], ["N", 0.1645, 0.1619, 0.0142], ["N", 0.3322, 0.4965, 0.014], ["N", 0.4998, 0.8338, 0.0141], ["N", 0.4977, 0.3318, 0.0113], ["N", 0.6676, 0.6666, 0.0134], ["N", 0.8289, 0.9988, 0.014], ["N", 0.666, 0.1681, 0.0136], ["N", 0.8338, 0.5004, 0.0117], ["N", 0.0005, 0.8322, 0.0131], ["N", 0.9948, 0.326, 0.014], ["Ga", 0.1661, 0.6658, 0.0545], ["Ga", 0.3331, 0.0003, 0.0545], ["Ga", 0.1668, 0.166, 0.0547], ["Ga", 0.3337, 0.4996, 0.0546], ["Ga", 0.5003, 0.8334, 0.0547], ["Ga", 0.4998, 0.3332, 0.0534], ["Ga", 0.667, 0.6668, 0.0542], ["Ga", 0.8323, 0.0002, 0.0546], ["Ga", 0.6672, 0.1674, 0.0543], ["Ga", 0.8336, 0.5003, 0.0535], ["Ga", 0.9998, 0.8326, 0.0543], ["Ga", 0.9988, 0.3321, 0.0545], ["N", 0.0, 0.5, 0.0679], ["N", 0.1667, 0.8333, 0.0679], ["N", 0.0, 0.0, 0.0679], ["N", 0.1667, 0.3333, 0.0679], ["N", 0.3333, 0.6667, 0.0679], ["N", 0.3333, 0.1667, 0.0679], ["N", 0.5, 0.5, 0.0679], ["N", 0.6667, 0.8333, 0.0679], ["N", 0.5, 0.0, 0.0679], ["N", 0.6667, 0.3333, 0.0679], ["N", 0.8333, 0.6667, 0.0679], ["N", 0.8333, 0.1667, 0.0679], ["Ga", 0.0, 0.5, 0.1089], ["Ga", 0.1667, 0.8333, 0.1089], ["Ga", 0.0, 0.0, 0.1089], ["Ga", 0.1667, 0.3333, 0.1089], ["Ga", 0.3333, 0.6667, 0.1089], ["Ga", 0.3333, 0.1667, 0.1089], ["Ga", 0.5, 0.5, 0.1089], ["Ga", 0.6667, 0.8333, 0.1089], ["Ga", 0.5, 0.0, 0.1089], ["Ga", 0.6667, 0.3333, 0.1089], ["Ga", 0.8333, 0.6667, 0.1089], ["Ga", 0.8333, 0.1667, 0.1089], ["N", 0.1667, 0.6667, 0.1224], ["N", 0.3333, 1.0, 0.1224], ["N", 0.1667, 0.1667, 0.1224], ["N", 0.3333, 0.5, 0.1224], ["N", 0.5, 0.8333, 0.1224], ["N", 0.5, 0.3333, 0.1224], ["N", 0.6667, 0.6667, 0.1224], ["N", 0.8333, 1.0, 0.1224], ["N", 0.6667, 0.1667, 0.1224], ["N", 0.8333, 0.5, 0.1224], ["N", 0.0, 0.8333, 0.1224], ["N", 1.0, 0.3333, 0.1224], ["Ga", 0.1667, 0.6667, 0.1634], ["Ga", 0.3333, 1.0, 0.1634], ["Ga", 0.1667, 0.1667, 0.1634], ["Ga", 0.3333, 0.5, 0.1634], ["Ga", 0.5, 0.8333, 0.1634], ["Ga", 0.5, 0.3333, 0.1634], ["Ga", 0.6667, 0.6667, 0.1634], ["Ga", 0.8333, 1.0, 0.1634], ["Ga", 0.6667, 0.1667, 0.1634], ["Ga", 0.8333, 0.5, 0.1634], ["Ga", 0.0, 0.8333, 0.1634], ["Ga", 1.0, 0.3333, 0.1634], ["N", 0.0, 0.5, 0.1768], ["N", 0.1667, 0.8333, 0.1768], ["N", 0.0, 0.0, 0.1768], ["N", 0.1667, 0.3333, 0.1768], ["N", 0.3333, 0.6667, 0.1768], ["N", 0.3333, 0.1667, 0.1768], ["N", 0.5, 0.5, 0.1768], ["N", 0.6667, 0.8333, 0.1768], ["N", 0.5, 0.0, 0.1768], ["N", 0.6667, 0.3333, 0.1768], ["N", 0.8333, 0.6667, 0.1768], ["N", 0.8333, 0.1667, 0.1768], ["Ga", 0.0, 0.5, 0.2179], ["Ga", 0.1667, 0.8333, 0.2179], ["Ga", 0.0, 0.0, 0.2179], ["Ga", 0.1667, 0.3333, 0.2179], ["Ga", 0.3333, 0.6667, 0.2179], ["Ga", 0.3333, 0.1667, 0.2179], ["Ga", 0.5, 0.5, 0.2179], ["Ga", 0.6667, 0.8333, 0.2179], ["Ga", 0.5, 0.0, 0.2179], ["Ga", 0.6667, 0.3333, 0.2179], ["Ga", 0.8333, 0.6667, 0.2179], ["Ga", 0.8333, 0.1667, 0.2179], ["N", 0.1667, 0.6667, 0.2313], ["N", 0.3333, 1.0, 0.2313], ["N", 0.1667, 0.1667, 0.2313], ["N", 0.3333, 0.5, 0.2313], ["N", 0.5, 0.8333, 0.2313], ["N", 0.5, 0.3333, 0.2313], ["N", 0.6667, 0.6667, 0.2313], ["N", 0.8333, 1.0, 0.2313], ["N", 0.6667, 0.1667, 0.2313], ["N", 0.8333, 0.5, 0.2313], ["N", 0.0, 0.8333, 0.2313], ["N", 1.0, 0.3333, 0.2313], ["H", 0.3333, 1.0, 0.2527], ["H", 0.1667, 0.1667, 0.2527], ["H", 0.3333, 0.5, 0.2527], ["H", 0.5, 0.8333, 0.2527], ["H", 0.6667, 0.6667, 0.2527], ["H", 0.6667, 0.1667, 0.2527], ["H", 0.8333, 0.5, 0.2527], ["H", 0.0, 0.8333, 0.2527], ["H", 1.0, 0.3333, 0.2527], ["O", 0.1285, 0.0107, 0.8093], ["Ga", 0.3453, 0.5138, 0.6415], ["O", 0.7199, 0.5228, 0.9042], ["O", 0.6692, 0.8053, 0.6273], ["Ga", 0.4873, 0.6725, 0.9434], ["O", 0.6858, 0.2134, 0.8488], ["Ga", 0.1325, 0.1322, 0.944], ["Ga", 0.0498, 0.524, 0.7097], ["Ga", 0.5469, 0.9462, 0.6964], ["O", 0.2726, 0.2889, 0.716], ["O", 0.6259, 0.3972, 0.8267], ["O", 0.1411, 0.5722, 0.825], ["O", 0.3244, 0.2134, 0.6279], ["O", 0.8597, 0.8602, 0.674], ["Ga", 0.5392, 0.4583, 0.7595], ["Zn", 0.8111, 0.406, 0.8364], ["Ga", 0.5054, 0.0746, 0.7521], ["O", 0.7257, 0.5076, 0.7703], ["O", 0.657, 0.8351, 0.9612], ["Ga", 0.1299, 0.6612, 0.8571], ["O", 0.5117, 0.6034, 0.7613], ["O", 0.2373, 0.6057, 0.7725], ["O", 0.6741, 0.3414, 0.9589], ["O", 0.061, 0.5074, 0.6713], ["Ga", 0.9907, 0.8572, 0.7008], ["O", 0.1937, 0.5239, 0.9182], ["Ga", 0.0965, 0.2591, 0.7087], ["Ga", 0.6489, 0.6312, 0.8896], ["Ga", 0.8937, 0.5269, 0.9003], ["O", 0.4993, 0.0154, 0.9624], ["O", 0.8921, 0.3694, 0.9132], ["Ga", 0.0622, 0.5502, 0.7903], ["Ga", 0.4452, 0.4211, 0.6952], ["O", 0.5847, 0.6202, 0.8522], ["Ga", 0.962, 0.0225, 0.8107], ["Ga", 0.6227, 0.8047, 0.8385], ["O", 0.3886, 0.9479, 0.6817], ["O", 0.9287, 0.0858, 0.7192], ["O", 0.5184, 0.5309, 0.9606], ["O", 0.7206, 0.0992, 0.6823], ["O", 0.1491, 0.2939, 0.9642], ["O", 0.8936, 0.5364, 0.7226], ["O", 0.0522, 0.2157, 0.6693], ["Ga", 0.1597, 0.1501, 0.6487], ["O", 0.3302, 0.4703, 0.6775], ["Ga", 0.335, 0.9895, 0.9465], ["O", 0.3557, 0.4626, 0.8113], ["O", 0.1921, 0.8281, 0.9623], ["O", 0.3587, 0.235, 0.8329], ["Ga", 0.5199, 0.3632, 0.6435], ["Zn", 0.7994, 0.1669, 0.7231], ["Ga", 0.5293, 0.1975, 0.8258], ["Ga", 0.3116, 0.5502, 0.8901], ["O", 0.3945, 0.1133, 0.7282], ["O", 0.791, 0.1438, 0.9603], ["Ga", 0.237, 0.2178, 0.7994], ["O", 0.5764, 0.4399, 0.7221], ["O", 0.0222, 0.4731, 0.962], ["Ga", 0.231, 0.7543, 0.7521], ["O", 0.6135, 0.5336, 0.6691], ["Zn", 0.1677, 0.6551, 0.9435], ["O", 0.1399, 0.8366, 0.8605], ["Ga", 0.2178, 0.0145, 0.8415], ["O", 0.0229, 0.0138, 0.6261], ["O", 0.05, 0.6851, 0.9125], ["O", 0.0126, 0.728, 0.6767], ["O", 0.6601, 0.1064, 0.9117], ["O", 0.1301, 0.1631, 0.7656], ["O", 0.1706, 0.8169, 0.6294], ["Ga", 0.076, 0.3681, 0.9377], ["O", 0.5986, 0.9207, 0.8633], ["O", 0.8598, 0.2001, 0.6292], ["O", 0.0698, 0.9552, 0.9199], ["O", 0.5522, 0.0018, 0.6271], ["O", 0.3374, 0.6588, 0.9635], ["Ga", 0.1411, 0.8655, 0.8993], ["O", 0.0948, 0.0524, 0.8672], ["O", 0.9399, 0.5387, 0.8626], ["O", 0.8409, 0.6641, 0.6302], ["O", 0.1745, 0.3794, 0.6248], ["Ga", 0.6266, 0.9735, 0.9423], ["O", 0.8937, 0.1169, 0.8745], ["O", 0.3883, 0.0135, 0.8333], ["Ga", 0.9136, 0.5507, 0.6556], ["O", 0.8861, 0.4017, 0.797], ["Zn", 0.1711, 0.4142, 0.8294], ["O", 0.1116, 0.9815, 0.729], ["Ga", 0.7531, 0.2595, 0.9373], ["O", 0.8322, 0.6816, 0.9592], ["Ga", 0.4021, 0.6159, 0.7867], ["Ga", 0.8833, 0.6481, 0.7508], ["Ga", 0.901, 0.8414, 0.9385], ["Ga", 0.9651, 0.9902, 0.7491], ["O", 0.8216, 0.8926, 0.8377], ["Ga", 0.3459, 0.0856, 0.6897], ["Ga", 0.2674, 0.1633, 0.7429], ["O", 0.362, 0.9098, 0.7703], ["Zn", 0.6952, 0.1966, 0.6485], ["Ga", 0.0943, 0.2178, 0.8772], ["O", 0.7026, 0.2707, 0.7372], ["O", 0.049, 0.6869, 0.7701], ["Zn", 0.2147, 0.7826, 0.6694], ["O", 0.6263, 0.3034, 0.6253], ["O", 0.2983, 0.6921, 0.8717], ["O", 0.9622, 0.478, 0.6248], ["O", 0.4792, 0.5803, 0.9066], ["Ga", 0.4852, 0.4382, 0.8326], ["O", 0.3288, 0.9567, 0.9083], ["O", 0.8686, 0.7829, 0.7326], ["Ga", 0.5274, 0.8377, 0.6412], ["O", 0.7702, 0.3908, 0.6736], ["Zn", 0.0252, 0.853, 0.6425], ["O", 0.228, 0.394, 0.8671], ["O", 0.8581, 0.9545, 0.78], ["O", 0.5943, 0.9964, 0.7329], ["O", 0.9713, 0.9952, 0.9631], ["O", 0.5832, 0.1756, 0.7874], ["Ga", 0.0174, 0.356, 0.6454], ["Ga", 0.7332, 0.3425, 0.7738], ["O", 0.0811, 0.2169, 0.8205], ["O", 0.1989, 0.7017, 0.7159], ["Zn", 0.4339, 0.8719, 0.8891], ["Zn", 0.664, 0.503, 0.9446], ["O", 0.8016, 0.8107, 0.9009], ["O", 0.5051, 0.8229, 0.9208], ["O", 0.0132, 0.354, 0.7228], ["O", 0.5402, 0.8015, 0.6775], ["Zn", 0.8538, 0.0322, 0.6765], ["O", 0.2929, 0.1281, 0.9594], ["Zn", 0.4185, 0.8966, 0.8083], ["Ga", 0.897, 0.9477, 0.8735], ["Ga", 0.7151, 0.4037, 0.7092], ["O", 0.4949, 0.7746, 0.8105], ["Ga", 0.7188, 0.7065, 0.6535], ["O", 0.4564, 0.2675, 0.6775], ["O", 0.0926, 0.226, 0.9158], ["O", 0.1679, 0.0246, 0.6748], ["Ga", 0.7186, 0.1075, 0.8743], ["O", 0.4833, 0.4918, 0.6233], ["O", 0.3978, 0.2847, 0.7728], ["O", 0.3647, 0.6791, 0.6269]]}, "definitions": "The barrier for holes is the channel's valence edge less the insulator's, and that for electrons is the insulator's conduction edge less the channel's. By our own rule, the glass's valence edge passes over one filled level for every 20 anions, which in oxides usually puts it 0.2 to 0.7 eV under the highest, and with nitrogen can put it further. Its conduction edge passes over up to as many empty levels that are spread over fewer than ten atoms.", "run_times": ["r²SCAN and HSE06 on the channel's crystal (4 atoms): 11 s on 16 vCPUs (Intel Xeon).", "melt, quench and vibrations of the glass with PET-MAD, 6 runs (132 atoms): 1,485 to 2,927 s each on 4 vCPUs (AMD EPYC, Intel Xeon).", "r²SCAN relaxation of the glass in the DFT code, 6 runs (132 atoms): 307 to 552 s each on 16 vCPUs (Intel Xeon).", "levels of the glass in the DFT code, once with HSE06 and twice with dielectric-dependent PBE0, 6 runs (132 atoms): 483 to 1,425 s each on 16 vCPUs (AMD EPYC, Intel Xeon).", "melt and quench of the insulator on the channel with PET-MAD, 10 runs (309 atoms): 1,252 to 4,178 s each on 16 vCPUs (AMD EPYC, Intel Xeon).", "r²SCAN relaxation of the stack in the DFT code, 10 runs (399 atoms): 304 to 793 s each on 16 vCPUs (AMD EPYC, Intel Xeon)."]}